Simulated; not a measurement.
{"formula": "Co2As", "space_group": "Amm2", "property": "magnetic ground state among collinear orders", "method": {"name": "r²SCAN", "program": "dft", "known_error": "On metals of V to Ni other than oxides and halides in our tests, it told rightly whether a magnet has a net moment or is an antiferromagnet in 82 of 96, made strong magnets' net moments 14% too large on average, and gave moments to 13 of 22 that have no magnetic order. Its competing phases and elements may have used one too. Put on one zero, their energies agreed within 0.13 meV per atom in nine of ten, but about one magnetic run in fifty ended in another state."}, "notes": ["The moments are spins alone, and a site's is that within a sphere whose radius is about 0.4 of its atom's shortest bond.", "A label such as Co3 counts that element's sites, in the structure's order.", "r²SCAN puts the magnetic metals Cr, Fe and Co too low in energy beside many of their compounds, so one that has been made can seem unstable, most of all where that element is among its competing phases.", "r²SCAN can give a metal moments that are too large, or that the real one lacks, and can choose the wrong order."], "caution": "Some of these results are doubtful; see the notes after them.", "structure": {"cell": {"a": 3.572, "b": 10.393, "c": 5.873}, "sites": [["Co", "2a", 0, 0, 0], ["Co", "2b", 0.5, 0, 0.3224], ["Co", "4d", 0, 0.1912, 0.3651], ["Co", "4e", 0.5, 0.1257, 0.7054], ["As", "2a", 0, 0, 0.5848], ["As", "4e", 0.5, 0.17, 0.0767]], "relaxed_in": "r²SCAN", "starting_structure": "a calculated one from the Materials Project"}, "values": {"magnetic_order": "antiferromagnetic", "kind_of_order_is_decided_in_this_method": true, "net_moment_μB_per_formula_unit": 0.0, "site_moments_μB": {"Co3": [1.55, -1.55], "Co1": [1.62, -1.62], "Co4": [0.36, -0.36], "Co2": [0.65, -0.65]}, "list_of_orders": [{"order": "spins opposed in none of the Co–Co pairs at 2.61 Å, none at 2.69 Å, 1/4 at 2.75 Å and 1/3 at 3.13 Å (0.2 to 1.5 μB on only 5/6 of the Co)", "energy_meV_per_magnetic_atom": -24}, {"order": "the ground state's order (spins opposed in none of the Co–Co pairs at 2.61 Å, 2/3 at 2.69 Å, none at 2.75 Å and 2/3 at 3.13 Å)", "energy_meV_per_magnetic_atom": -20}, {"order": "spins opposed in 2/3 of the Co–Co pairs at 3.13 Å (1.5 μB on only half of the Co)", "energy_meV_per_magnetic_atom": -13.9}, {"order": "spins opposed in 2/3 of the Co–Co pairs at 2.61 Å, 1/3 at 2.69 Å, 1/3 at 2.75 Å and none at 3.13 Å", "energy_meV_per_magnetic_atom": -12.3}, {"order": "parallel spins", "energy_meV_per_magnetic_atom": 0}]}, "ground_state": {"method": "r²SCAN", "program": "dft", "energy_above_hull_meV_per_atom": 136}, "notes_on_the_results": {"notes": ["By their coarse meshes of k-points, the list's energies can be several meV off.", "The crystal's relaxation began in space group P-62m with 9 atoms in the primitive cell, and didn't keep that symmetry.", "Another structure of this formula, one built by analogy with a form of Co₂P, in space group Pnma, lies 8 meV per atom below the crystal.", "Spins are parallel out to 2.92 Å, and opposed in all of the Co3–Co3 pairs at 3.18 Å and in all of the Co1–Co3 pairs at 3.31 Å. That leaves out the Co atoms with smaller moments. The spins form (010) layers 1.2 to 2.0 Å apart, three up and three down. In the usual hexagonal axes of the undistorted crystal, they are (100) layers.", "This is the lowest state found from 16 collinear starts. The list's distances and energies, per magnetic atom, are from rougher runs with fewer k-points, on the structure relaxed from parallel spins. With the two compared states relaxed and with the full k-points, this state lies 15.5 meV per magnetic atom below the state whose large Co spins are parallel. The order that is lowest in the list has no final run to set against this one, so the pattern of the opposed spins is in doubt. The list leaves out further states, from +4.0 up. The atoms that count as magnetic here are 2/3 of the Co.", "By our own fit to the orders' energies, the couplings compete. So a non-collinear order, which this search leaves out, is likely to be lower."]}}